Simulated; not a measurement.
{"formula": "Mg2AuZn", "space_group": "P4/mmm", "property": "plasma frequency and Fermi velocity", "method": {"name": "r²SCAN", "program": "The DFT code and BoltzTraP2 26.3.1", "known_error": "In our tests on 28 metals, its plasma frequencies missed the measured ones by 13% in the median and were mostly too high, most of all in the magnets Fe and FeSn, at 1.7 and 2.6 times the measured."}, "notes": ["BoltzTraP2 interpolated the bands from 452 irreducible k-points. The sums over the Fermi surface are at 300 K, without spin–orbit coupling. The plasma frequency is Drude's, unscreened. All electrons are taken to have one mean free path λ, which isn't calculated. Correlations that make electrons heavier are left out."], "caution": "The crystal's structure or ground state is in some doubt; see the notes after the results.", "values": {"plasma_frequency_eV": 8.2, "rms_fermi_velocity_1e5_m_per_s": 12.6, "resistivity_times_mean_free_path_1e-16_ohm_m2": 9.67, "lowest_plasma_frequency_eV": 8.18, "highest_plasma_frequency_eV": 8.25, "resistivity_times_mean_free_path_along_best_axis_1e-16_ohm_m2": 9.53, "resistivity_times_mean_free_path_along_worst_axis_1e-16_ohm_m2": 9.74}, "structure": {"cell": {"a": 3.315, "c": 6.343}, "sites": [["Mg", "2g", 0, 0, 0.2458], ["Au", "1c", 0.5, 0.5, 0], ["Zn", "1d", 0.5, 0.5, 0.5]], "relaxed_in": "r²SCAN", "starting_structure": "a calculated one from the Alexandria database"}, "ground_state": {"method": "r²SCAN", "program": "dft", "energy_above_hull_meV_per_atom": 57, "magnetic_order": "none"}, "notes_on_the_results": {"notes": ["The plasma frequency is 8.18 eV in the ab plane and 8.25 along c, with a root mean square of 8.20. On their own k-mesh, these sums have 0.28 states per eV and atom at the Fermi level.", "The resistivity times λ is 9.74 × 10⁻¹⁶ Ω m² in the ab plane and 9.53 along c, with a harmonic mean of 9.67.", "The remaining notes are on the crystal's structure and ground state.", "The crystal's relaxation began in space group Pmmm with 4 atoms in the primitive cell, and ended within 0.03 Å of the higher symmetry of space group P4/mmm.", "Another structure of this formula, one built by analogy with a form of Mg₂CuZn, in space group Cmcm, lies 51 meV per atom below the crystal."]}, "run_times": {"this_property": ["r²SCAN single point with band energies, 3 runs (4 atoms, 600 k-points): from 15 s (bands at 183 k-points) to 19 s (bands at 320 k-points) on 4 vCPUs (Intel Xeon), summing to 50 s.", "BoltzTraP2, band interpolation and Boltzmann transport, 2 runs (4 atoms, 4 bands): 10 s (452 irreducible k-points) and 12 s (183 irreducible k-points) on 4 vCPUs (AMD EPYC).", "Together these used 4.8 vCPU-minutes."]}}